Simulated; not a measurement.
{"formula": "Eu2GaI", "space_group": "P2_1/m", "property": "electric field gradients and quadrupole couplings", "method": {"name": "r²SCAN+rVV10", "program": "dft", "known_error": "In our tests on 74 crystals, none a known magnet or with a U, 83 quadrupole couplings lay typically 10% from the measured ones, but small ones can be far off, and in four salts with nearly degenerate d orbitals Fe's Mössbauer splittings were mostly 1.6 to 3 times too large."}, "notes": ["The gradients are for atoms at rest. Vzz is the tensor's principal value of largest size. A coupling is the size of eQVzz/h, for the isotope's tabulated quadrupole moment Q (Stone, IAEA, INDC(NDS)-0833, 2021). A site's number counts its element's sites in the structure's order.", "Spin–orbit coupling is left out, which can move the gradients at and beside Eu and I. In our tests it moved some heavy elements' by next to nothing, and Bi's in Bi₂Se₃ by over half.", "We haven't compared a gradient at Eu with measurement, so the known error doesn't cover it.", "The gradients are those of the magnetic state, whose order, uneven filling of the orbitals or slight distortion can give a site a gradient or an asymmetry that the structure's symmetry forbids. Where it makes a site's atoms differ, the largest is given. An NQR line leaves out the hyperfine field of that order, which would split it.", "The remaining notes are on the crystal's structure and ground state.", "r²SCAN can make the volume of a compound of divalent Eu 5% too small."], "caution": "Some of these results are doubtful; see the notes after them.", "values": {"sites": {"Eu1": {"Vzz_1e21_V_per_m2": -11.8, "asymmetry": 0.56, "isotope": "151Eu", "quadrupole_coupling_size_MHz": 259, "highest_NQR_line_MHz": 73.6}, "Eu2": {"Vzz_1e21_V_per_m2": 8.74, "asymmetry": 0.0, "isotope": "151Eu", "quadrupole_coupling_size_MHz": 191, "highest_NQR_line_MHz": 57.2}, "Ga": {"Vzz_1e21_V_per_m2": -2.08, "asymmetry": 0.94, "isotope": "69Ga", "quadrupole_coupling_size_MHz": 8.61, "highest_NQR_line_MHz": 4.89}, "I": {"Vzz_1e21_V_per_m2": 3.67, "asymmetry": 0.27, "Vzz_axis": "at 41° to its shortest bond (to Eu)", "isotope": "127I", "quadrupole_coupling_size_MHz": 61.1, "highest_NQR_line_MHz": 18.1}}}, "structure": {"cell": {"a": 6.374, "b": 4.341, "c": 9.113, "beta": 99.63}, "sites": [["Eu", "2e", 0.1558, 0.25, 0.1365], ["Eu", "2e", 0.3014, 0.25, 0.7126], ["Ga", "2e", 0.6164, 0.25, 0.0414], ["I", "2e", 0.7697, 0.25, 0.5807]], "relaxed_in": "r²SCAN+rVV10", "starting_structure": "a guess, made by putting other elements into another crystal's structure, and relaxing or resizing it with learned potentials"}, "ground_state": {"method": "r²SCAN+rVV10", "program": "dft", "energy_above_hull_meV_per_atom": 0, "magnetic_order": "antiferromagnetic"}, "notes_on_the_results": {"notes": ["By Löwdin's projections, I's p orbital along the axis of Vzz holds 1.69 electrons, and the two across it 1.74 each on average. These counts move charge from anions to cations, so they compare only between sites with like neighbours, and to about 0.03 electron. In our tests an imbalance of under 0.2 electron followed the gradient poorly.", "At Eu1, Eu2 and Ga, a coarser mesh of k-points may change the gradient by up to a quarter, or by 0.04 × 10²¹ V/m² where it is small.", "Where the asymmetry is near 1, Vzz's sign and axis say little.", "The remaining notes are on the crystal's structure and ground state.", "r²SCAN puts europium's filled 4f states too high, which often closes a gap. In that functional the crystal's electrons nearly fill whole bands, so the real one may well be a semiconductor.", "Spin–orbit coupling takes the ground state's density of states at the Fermi level from 0.48 to 0.85 per eV per atom. So large a change may come from a sharp peak, and is then unreliable.", "r²SCAN+rVV10 can choose the wrong magnetic order in a metal."]}, "run_times": {"this_property": ["r²SCAN+rVV10 single point with electric field gradients, 2 runs (16 atoms, spin-polarised): 2.0 min (192 k-points) and 3.7 min (420 k-points) on 16 vCPUs (Intel Xeon).", "r²SCAN+rVV10 single point (16 atoms, 180 k-points, spin-polarised): 2.0 min on 16 vCPUs (Intel Xeon).", "Together these used 2.1 vCPU-hours."]}}